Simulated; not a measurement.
{"series": "Knocking atoms off bare Cu(100), then modified (added Cl: 4 in the cell, or 3.9 per nm²), along the normal", "what_changes": "the kicked atoms", "about": "These values are gathered from the members' own records, and the series may have further members that aren't given here. A pair of members is compared in the methods that have both. The methods disagree on it if two put it in opposite orders, each by more than any stated margin, and it's otherwise too close to tell if one is within that margin. Signs are counted likewise. A percentage is null where the mean size is within the margin. Agreement between methods doesn't show that they're right.", "quantities": [{"quantity": "the least kick that takes it off, in eV", "methods_and_checks": ["Molecular dynamics in r²SCAN in VASP, on few k-points, with each threshold found to within 3%. Where surfaces are compared, each has one site, chosen for its few bonds to the host, and beside a foreign atom if any is. It needn't be the easiest site. A group's atoms all get the same velocity, and the threshold for a recoil of just one of them could be quite different. A sample was searched again in other functionals. Three thresholds in r²SCAN were checked against electron-beam damage. A threshold's largest part is the energy to free an atom, which was checked by 24 elements' cohesive energies, without zero-point or spin–orbit terms. In r²SCAN those are a mean of 0.36 eV (6%) off, and the differences between elements 0.51 eV (25%), of which 94% have the right sign. The three thresholds meet the marks that were set beforehand, but those differences miss theirs, of 20%, so a comparison between elemental solids is rough."], "members": [{"member": "Cl from atom 80, with 4 bonds to Cu", "note": "Its own record lists doubts.", "r²SCAN": 3.63}, {"member": "Cu from atom 64, with 9 bonds to Cl and Cu", "note": "It probably has to squeeze past another atom.", "r²SCAN": 5.28}]}, {"quantity": "the frozen removal energy, in eV", "methods_and_checks": ["In VASP, on few k-points. The energy to take the kicked atoms far away with every atom frozen, theirs and the slab's, as single points on the r²SCAN structure. The slab and the free atoms are each neutral, and each the lowest that a few starting spins led to. The other methods start from r²SCAN's electronic states, and only rVV10 has long-range dispersion. Nothing relaxes, so it's more than a desorption energy. It can't be measured."], "members": [{"member": "Cl from atom 80, with 4 bonds to Cu", "note": "Its own record lists doubts.", "r²SCAN": 3.51, "r²SCAN+rVV10": 3.69, "PBEsol": 3.75, "RPBE": 2.9}, {"member": "Cu from atom 64, with 9 bonds to Cl and Cu", "r²SCAN": 4.38, "r²SCAN+rVV10": 4.67, "PBEsol": 4.66, "RPBE": 3.21}], "agreement": {"margin": 0.1, "all methods": {"on_each_member's_sign": {"agree": 2, "disagree": 0}, "on_each_pair's_order": {"agree": 1, "disagree": 0}}, "r²SCAN+rVV10 against r²SCAN": {"on_each_member's_sign": {"agree": 2, "disagree": 0}, "on_each_pair's_order": {"agree": 1, "disagree": 0}, "mean_difference": 0.235, "mean_absolute_difference_as_percent_of_the_mean_size": 6.0, "mean_absolute_difference_in_changes_between_members_as_percent_of_their_mean_size": 12.6}, "PBEsol against r²SCAN": {"on_each_member's_sign": {"agree": 2, "disagree": 0}, "on_each_pair's_order": {"agree": 1, "disagree": 0}, "mean_difference": 0.26, "mean_absolute_difference_as_percent_of_the_mean_size": 6.6, "mean_absolute_difference_in_changes_between_members_as_percent_of_their_mean_size": 4.6}, "RPBE against r²SCAN": {"on_each_member's_sign": {"agree": 2, "disagree": 0}, "on_each_pair's_order": {"agree": 1, "disagree": 0}, "mean_difference": -0.89, "mean_absolute_difference_as_percent_of_the_mean_size": 22.6, "mean_absolute_difference_in_changes_between_members_as_percent_of_their_mean_size": 64.4}}}]}